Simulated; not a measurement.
{"formula": "Cs2RbKI4", "space_group": "P2/m", "property": "orbital make-up of the electronic states", "method": {"name": "r²SCAN+rVV10, with Löwdin's projections of the states", "program": "our DFT code", "known_error": "In our tests on 61 crystals, our DFT code and VASP agreed within 0.05 eV on a centre and 1 point on a share nine times in ten, but another choice of orbitals often changes a share by 10 to 60% of itself, and typically moves a centre by 0.1 eV, or by 0.3 for an early metal's d and 0.7 for a metal's p."}, "notes": ["Our DFT code projects the states on free atoms' orbitals, made orthogonal by Löwdin's method, and our own script averages over energy, so counts and shares are approximate.", "A shell's centre is the mean energy of the middle 80% of its filled states, over all its element's atoms, and its marks are the means around their 10% and 90% points. Its count includes its share of the bonds, so a formally empty shell has one too.", "Energies are from the valence-band top, and states are counted down to −17 eV. A shell may have gaps between its marks, so its centre is a mean and needn't be a level. Weight in a distant band can pull a mark far out, and the centre too.", "The shares of the highest filled and the lowest empty state are means over any states that are degenerate with them. Those within 0.3 eV can differ, since a flatter band nearby can outweigh that state.", "The empty d shell of Cs isn't projected on, so the other atoms' shares take in part of that weight.", "These states are calculated without spin–orbit coupling, which would split Cs 5p, I 5p and Rb 4p.", "The remaining notes are on the crystal's structure and ground state.", "The gap of a halide in r²SCAN+rVV10 is typically 25 to 35% too narrow, by our tests.", "With spin–orbit coupling a gap in r²SCAN+rVV10 is usually too narrow, so it needn't be nearer the real one than the gap without."], "caution": "Some of these results are doubtful; see the notes after them.", "structure": {"cell": {"a": 9.045, "b": 5.219, "c": 9.14, "beta": 109.23}, "sites": [["Cs", "1a", 0, 0, 0], ["Cs", "1e", 0.5, 0.5, 0], ["Rb", "1f", 0, 0.5, 0.5], ["K", "1g", 0.5, 0, 0.5], ["I", "2m", 0.2492, 0, 0.7309], ["I", "2n", 0.2627, 0.5, 0.2724]], "relaxed_in": "r²SCAN+rVV10", "starting_structure": "a calculated one from the Alexandria database"}, "values": {"filled_shells": {"Cs 5p": {"electrons_per_atom": 6.0, "centre_eV": -6.9, "lower_mark_eV": -7.0, "upper_mark_eV": -6.8}, "Rb 4p": {"electrons_per_atom": 6.0, "centre_eV": -9.3, "lower_mark_eV": -9.4, "upper_mark_eV": -9.2}, "K 3p": {"electrons_per_atom": 6.0, "centre_eV": -12.29, "lower_mark_eV": -12.3, "upper_mark_eV": -12.3}, "I 5p": {"electrons_per_atom": 5.8, "centre_eV": -0.42, "lower_mark_eV": -0.8, "upper_mark_eV": -0.2}}, "shares_within_0.3_eV_of_the_valence_band_top_percent": {"I 5p": 98, "the rest": 2}, "shares_within_0.3_eV_of_the_conduction_band_bottom_percent": {"I 5p": 2, "the rest": 98}, "shares_of_the_highest_filled_state_percent": {"I 5p": 99, "the rest": 1}, "shares_of_the_lowest_empty_state_percent": {"the rest": 100}}, "ground_state": {"method": "r²SCAN+rVV10", "program": "our DFT code", "energy_above_hull_meV_per_atom": 26, "magnetic_order": "none"}, "notes_on_the_results": {"notes": ["The highest energy at which Cs 5p holds most of the states is −6.72 eV, and the next band begins 5.60 eV above that. The highest energy at which Rb 4p holds most of the states is −9.22 eV, and the next band begins 2.15 eV above that. The highest energy at which K 3p holds most of the states is −12.22 eV, and the next band begins 1.45 eV above that.", "The rest of the states lies in shells that aren't named, such as most elements' outer s, or in no orbital, as between the atoms. At the conduction-band bottom it is so large that the named shells are a poor description. Most metals' empty p shells aren't projected on, so their neighbours' counts and shares take in part of that weight."]}, "run_times": {"this_property": ["Our DFT code, r²SCAN+rVV10 single point with density of states (8 atoms, 45 k-points, 539-point k-mesh for the density of states): 35 s on 16 vCPUs (Intel Xeon)."]}}